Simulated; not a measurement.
{"formula": "Ca2Pd4AlGe3", "space_group": "P-4m2", "property": "electric field gradients and quadrupole couplings", "method": {"name": "r²SCAN", "program": "our DFT code", "known_error": "In our tests on 74 crystals, 83 quadrupole couplings of various elements lay typically 10% from the measured ones, and within 25% four times in five, though small ones can be far off."}, "notes": ["The gradients are for atoms at rest. Vzz is the tensor's principal value of largest size. A coupling is the size of eQVzz/h, for the isotope's tabulated quadrupole moment Q (Stone, IAEA, INDC(NDS)-0833, 2021). A site's number counts its element's sites in the structure's order."], "caution": "Some of these results are doubtful; see the notes after them.", "values": {"sites": {"Ca": {"Vzz_1e21_V_per_m2": 0.83, "asymmetry": 0.82, "isotope": "43Ca", "quadrupole_coupling_size_MHz": 0.822, "highest_NQR_line_MHz": 0.163}, "Pd1": {"Vzz_1e21_V_per_m2": 3.02, "asymmetry": 0.0, "isotope": "105Pd", "quadrupole_coupling_size_MHz": 48.2, "highest_NQR_line_MHz": 14.5}, "Pd2": {"Vzz_1e21_V_per_m2": 3.29, "asymmetry": 0.0, "isotope": "105Pd", "quadrupole_coupling_size_MHz": 52.6, "highest_NQR_line_MHz": 15.8}, "Pd3": {"Vzz_1e21_V_per_m2": 5.07, "asymmetry": 0.19, "isotope": "105Pd", "quadrupole_coupling_size_MHz": 81.0, "highest_NQR_line_MHz": 24.1}, "Al": {"Vzz_1e21_V_per_m2": -1.49, "asymmetry": 0.0, "Vzz_axis": "along c", "isotope": "27Al", "quadrupole_coupling_size_MHz": 5.27, "highest_NQR_line_MHz": 1.58}, "Ge1": {"Vzz_1e21_V_per_m2": -4.53, "asymmetry": 0.0, "isotope": "73Ge", "quadrupole_coupling_size_MHz": 21.5, "highest_NQR_line_MHz": 3.58}, "Ge2": {"Vzz_1e21_V_per_m2": -1.76, "asymmetry": 0.45, "isotope": "73Ge", "quadrupole_coupling_size_MHz": 8.33, "highest_NQR_line_MHz": 1.37}}}, "structure": {"cell": {"a": 4.208, "c": 10.518}, "sites": [["Ca", "2g", 0, 0.5, 0.2482], ["Pd", "1a", 0, 0, 0], ["Pd", "1b", 0.5, 0.5, 0], ["Pd", "2g", 0, 0.5, 0.6345], ["Al", "1c", 0.5, 0.5, 0.5], ["Ge", "1d", 0, 0, 0.5], ["Ge", "2g", 0, 0.5, 0.8698]], "relaxed_in": "r²SCAN", "starting_structure": "a calculated one from the Alexandria database"}, "ground_state": {"method": "r²SCAN", "program": "our DFT code", "energy_above_hull_meV_per_atom": 60, "magnetic_order": "none"}, "notes_on_the_results": {"notes": ["By Löwdin's projections, Al's p orbital along the axis of Vzz holds 0.86 electrons, and the two across it 0.66 each on average. These counts move charge from anions to cations, so they compare only between sites with like neighbours, and to about 0.03 electron. In our tests an imbalance of under 0.2 electron followed the gradient poorly.", "The gradient at Pd1, Pd2 and Pd3 is what is left of large parts that cancel. In our repeats of gradients over 0.3 × 10²¹ V/m² that passed our other checks, our DFT code's and VASP's sizes differed by over a quarter at 3 of 36 sites of Pd and 12 of 55 of Pt.", "At Ca, Pd1, Pd2, Pd3, Ge1 and Ge2, a coarser mesh of k-points may change the gradient by up to a quarter, or by 0.04 × 10²¹ V/m² where it is small.", "Where the asymmetry is near 1, Vzz's sign and axis say little."]}, "run_times": {"this_property": ["Our DFT code, r²SCAN single point with electric field gradients (10 atoms, 2,250 k-points): 31 s on 16 vCPUs (AMD EPYC).", "Our DFT code, r²SCAN single point with electric field gradients (10 atoms, 968 k-points): 45 s on 4 vCPUs (AMD EPYC).", "Our DFT code, r²SCAN single point (10 atoms, 486 k-points): 43 s on 4 vCPUs (AMD EPYC).", "Together these used 14 vCPU-minutes."]}}